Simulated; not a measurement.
{"formula": "CrV2MoO6", "space_group": "R3", "property": "band gap", "method": {"name": "HSE06, without phonons or spin–orbit coupling", "program": "our DFT code", "known_error": "In our tests on 44 magnetic insulators of 3d metals, HSE06 missed the measured gap, mostly an edge of absorption, by 0.7 eV on average, and was usually too wide."}, "notes": ["Whether the gap is direct is judged in the zone of the magnetic cell, which is twice as large as the crystal's primitive cell and folds its bands.", "An atomic sphere holds only a third to three quarters of a 4d or 5d ion's spin.", "The remaining notes are on the crystal's structure and ground state.", "In r²SCAN+U, our DFT code puts Mo₂O₃, of which our lists have no measured sample, 0.2 eV per Mo below a mixture of Mo and MoO₂, with the metal at its fitted energy. VASP, whose U acts on other orbitals, puts it 0.1 eV above. So the energy of a reaction in which trivalent Mo changes its valence is unsure by a few tenths of an eV per Mo, which can bear on the energy above the hull.", "The gap in r²SCAN+U may be too narrow, but a U on Mo or W can also open a gap in a crystal that is really a metal.", "r²SCAN+U can choose the wrong magnetic order, or give one to a crystal that really has none."], "caution": "Some of these results are doubtful; see the notes after them.", "structure": {"cell": {"a": 5.084, "c": 14.056}, "sites": [["Cr", "3a", 0, 0, 0], ["V", "3a", 0, 0, 0.1971], ["V", "3a", 0, 0, 0.6958], ["Mo", "3a", 0, 0, 0.4992], ["O", "9b", 0.0176, 0.3495, 0.2661], ["O", "9b", 0.0423, 0.6806, 0.7618]], "relaxed_in": "r²SCAN+U (U = 1 eV on Cr, 1 eV on V and 2.7 eV on Mo)", "starting_structure": "a calculated one from the Alexandria database"}, "values": {"band_gap_eV": 2.23, "gap_type": "indirect", "least_direct_gap_eV": 2.34, "sizes_of_the_largest_moments_within_atomic_spheres_μB": {"Cr": 2.46, "Mo": 1.55, "V": 1.52}}, "ground_state": {"method": "r²SCAN+U", "program": "our DFT code", "energy_above_hull_meV_per_atom": 15, "band_gap_eV": 1.26, "magnetic_order": "antiferromagnetic"}, "notes_on_the_results": {"notes": ["HSE06 can hold up moments and open a false gap in a compound of a 4d or 5d metal that is really a metal, as many ruthenates and molybdates are."]}, "run_times": {"this_property": ["Our DFT code, HSE06 single point with band energies (20 atoms, 32 k-points, bands at 3 k-points, spin-polarised): 62 s on 16 vCPUs (AMD EPYC)."]}}